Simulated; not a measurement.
{"formula": "ScCoRuIn", "space_group": "F-43m", "property": "plasma frequency and Fermi velocity", "method": {"name": "r²SCAN", "program": "The DFT code and BoltzTraP2 26.3.1", "known_error": "In our tests on 28 metals, its plasma frequencies missed the measured ones by 13% in the median and were mostly too high, most of all in the magnets Fe and FeSn, at 1.7 and 2.6 times the measured."}, "notes": ["BoltzTraP2 interpolated the bands from 169 irreducible k-points. The sums over the Fermi surface are at 300 K, without spin–orbit coupling, averaged over magnetic domains. The plasma frequency is Drude's, unscreened. All electrons are taken to have one mean free path λ, which isn't calculated. Correlations that make electrons heavier are left out.", "These are the figures of the magnetic order that is given, and can change much with that order.", "The remaining notes are on the crystal's structure and ground state.", "r²SCAN puts the magnetic metals Cr, Fe and Co too low in energy beside many of their compounds, so one that has been made can seem unstable, most of all where that element is among its competing phases.", "r²SCAN can give a metal moments that are too large, or that the real one lacks, and can choose the wrong order."], "caution": "The crystal's structure or ground state is in some doubt; see the notes after the results.", "structure": {"cell": {"a": 6.352}, "sites": [["Sc", "4a", 0, 0, 0], ["Co", "4c", 0.25, 0.25, 0.25], ["Ru", "4d", 0.75, 0.75, 0.75], ["In", "4b", 0.5, 0.5, 0.5]], "relaxed_in": "r²SCAN", "starting_structure": "a calculated one from the Open Quantum Materials Database"}, "values": {"plasma_frequency_eV": 2.81, "rms_fermi_velocity_1e5_m_per_s": 2.51, "resistivity_times_mean_free_path_1e-16_ohm_m2": 17.7}, "ground_state": {"method": "r²SCAN", "program": "dft", "energy_above_hull_meV_per_atom": 119, "magnetic_order": "antiferromagnetic"}, "notes_on_the_results": {"notes": ["On their own k-mesh, these sums have 0.77 states per eV and atom at the Fermi level.", "The remaining notes are on the crystal's structure and ground state.", "In its magnetic order, a distortion strains the crystal by up to 0.2%, which is averaged out in the structure that is given."]}, "run_times": {"this_property": ["r²SCAN single point with band energies, 3 runs (8 atoms, 864 k-points, spin-polarised): from 16 s (bands at 88 k-points) to 69 s (bands at 320 k-points) on 16 vCPUs (Intel Xeon), summing to 1.9 min.", "BoltzTraP2, band interpolation and Boltzmann transport, 2 runs (8 atoms): 3 s (10 bands, 88 irreducible k-points) and 3 s (8 bands, 169 irreducible k-points) on 4 vCPUs (AMD EPYC).", "Together these used 31 vCPU-minutes."]}}